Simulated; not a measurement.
{"fragment": "CH2NCH2", "formula": "C2H4N", "face": "Ni₂Al₃(10-11)", "about": "Part of a network of reactions for the thermal atomic layer deposition of Ni2Al3 on itself. The slab was cut from the crystal at rev-vdW-DF2's lattice (a = 4.023, c = 4.895 Å), and is 8.5 Å thick, with its lowest 56% of atoms held and Al outermost. In rev-vdW-DF2 it had the lowest surface energy of 27 endings of 9 low-index faces that aren't polar, each in its smallest cell, at chemical potentials midway between those of the film's equilibria with its two neighbouring solids. In rev-vdW-DF2's tests of this slab with Cl, CO and an adatom, a finer k-mesh than the energies' moved an energy of adsorption by up to 0.01 eV (0.9%), a wider cell (where the site was the same) by 0.01 eV (0.9%), and more held layers by 0.04 eV (2.9%), where the percentages are of those energies' mean size.", "method": "Plane-wave PAW DFT. rev-vdW-DF2 made the structures and vibrations, from starts that learned potentials proposed, and r²SCAN+rVV10, optB88-vdW and RPBE are single points on those structures. optB88-vdW is close kin to rev-vdW-DF2, so their agreement shows little, and RPBE has no dispersion, so it binds large fragments too weakly. A star marks what is adsorbed. Each fragment is alone in its cell on a clean face, where a film that grows is crowded and rough. Energies are electronic, with no zero-point energy unless they say so. The slab is Al60Ni30, with its lowest 50 atoms held, in a cell of 1.21 nm² by 25 Å, with a dipole correction. Its k-mesh is 2×2 shifted for structures and 3×3 for energies, which are extrapolated from a Gaussian smearing of 0.2 eV. Each energy had a search for lower electronic states. rev-vdW-DF2's also tested for a magnet, and the other methods have spin only where it found one. Free molecules and solids were relaxed in rev-vdW-DF2 too, in cells and meshes of their own, and each method has one cutoff for them and the slab. Atoms count as bonded within 1.22 times the sum of their covalent radii plus 0.1 Å, and hollows of different stacking aren't told apart. Wavenumbers are with the slab held still, so by the reduced mass the stretch of a bond to one of its atoms is too low, by up to about half where that atom is much the lighter.", "search": "The learned potential PET-MAD relaxed 112 starts, which were made by docking it at random sites. It then tried 64 changes to the lowest. Another learned potential relaxed 144 more starts. DFT relaxed 3 of the proposed structures.", "known_errors": ["Against 9 binding energies of H, O and small molecules on Ru, Rh and Ir, derived from measurements, the mean absolute error was 0.33 eV (29% of the mean size) in rev-vdW-DF2, 0.49 (43%) in r²SCAN+rVV10, 0.33 (29%) in optB88-vdW and 0.29 (25%) in RPBE. In rev-vdW-DF2, all of them were too strong. RPBE's error is mostly that of NH₃ and two alkanes, which it binds too weakly or not at all. In rev-vdW-DF2, 7 differences between them of over 0.2 eV (0.61 on average) were 25% off, and 100% had the right sign. So rev-vdW-DF2 missed our pass mark (0.2 eV and 25%, with differences under 50% off and 85% right in sign). Trends between faces are barely tested. No measured case had a halogen, a precursor or a large ligand, or was on Mo or a compound.", "A random 75 early fragments were searched again, about three times as hard and from another seed. In rev-vdW-DF2 that found a state over 0.1 eV lower (3% of a mean formation energy) in 6 of them, by at most 0.8 eV. The larger ones among them had had about 50 to 65 starts on PET-MAD, where later ones have 112."], "first_starts_that_became_something_else_on_PET-MAD": {"cyclo[CH2CH2N]*": 2}, "formation_energy_eV": {"reaction": "2 CH4(g) + NH3(g) → CH2NCH2* + 3.5 H2(g)", "rev-vdW-DF2": 1.25, "r²SCAN+rVV10": 1.59, "optB88-vdW": 1.13, "RPBE": 2.19, "range": "1.06 eV, 69% of their mean size (0.46 eV without RPBE)", "signs": "agree"}, "in_rev-vdW-DF2": {"bonded": "C to 1 Al (×2); N to 1 Al", "bonds_to_the_slab_Å": {"C1–Al(s)": [2.12], "N4–Al(s)": [1.93], "C5–Al(s)": [2.12]}, "own_bonds_Å": {"C1–H2": 1.1, "C1–H3": 1.1, "C1–N4": 1.42, "N4–C5": 1.42, "C5–H6": 1.1, "C5–H7": 1.1}, "bader_charge_e": -1.6, "bader_charges_e": {"C1": -0.17, "H2": 0.01, "H3": 0.01, "N4": -1.29, "C5": -0.17, "H6": 0.01, "H7": 0.01}, "work_function_eV": {"clean": 3.87, "with_it": 3.87}, "largest_move_of_a_slab_atom_Å": 0.26, "poses_and_their_eV_above_it_on_the_structures_mesh": [["C to 1 Al (×2); N to 2 Al", -0.03], ["C to 1 Al (×2); N to 1 Al", 0.0], ["C to 1 Al (×2); N to 2 Al", 0.26]], "structure_Å": "C1 0.00 0.00 2.11; H2 0.32 0.73 2.86; H3 0.32 -1.02 2.39; N4 -1.39 0.04 1.83; C5 -2.09 1.25 2.10; H6 -3.13 1.05 2.40; H7 -1.59 1.88 2.86; Al(s) 0.91 0.15 0.20; Al(s) -1.88 -0.76 0.15; Al(s) -2.39 2.13 0.20"}, "run_times": ["a search for a fragment's poses with the learned potential PET-MAD (97 atoms): 646 s on 16 vCPUs (AMD EPYC).", "relaxations with a learned potential, and not DFT (97 atoms): 14 s on one shared H100.", "rev-vdW-DF2 relaxation of a slab, 4 runs (90 to 97 atoms): 31 to 96 s each on 16 vCPUs (AMD EPYC, Intel Xeon).", "rev-vdW-DF2 single point on a slab, with a search for lower electronic states, 4 runs (90 to 97 atoms): 43 to 650 s each on 16 vCPUs (AMD EPYC, Intel Xeon).", "r²SCAN+rVV10 single point on a slab, with a search for lower electronic states, 2 runs (90 to 97 atoms): 135 to 298 s each on 16 vCPUs (AMD EPYC, Intel Xeon).", "optB88-vdW single point on a slab, with a search for lower electronic states, 2 runs (90 to 97 atoms): 32 to 115 s each on 16 vCPUs (AMD EPYC, Intel Xeon).", "RPBE single point on a slab, with a search for lower electronic states, 2 runs (90 to 97 atoms): 42 to 46 s each on 16 vCPUs (AMD EPYC).", "rev-vdW-DF2 force constants of an adsorbate by finite differences in the DFT code, 2 runs (97 atoms): 272 to 319 s each on 16 vCPUs (AMD EPYC)."]}